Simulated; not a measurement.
{"material": "amorphous B₀.₈Si₀.₂O₀.₆₄N₀.₆₄ on GaAs", "family": "amorphous insulators on silicon, germanium and other cubic channels", "design": {"channel": "GaAs", "host": "B", "guest": "Si", "share": 0.2, "nitrogen": 0.5}, "what": "one cell of amorphous B₀.₈Si₀.₂O₀.₆₄N₀.₆₄", "formula": "B49N39O39Si12", "method": "Quenched from the melt with the learned potential PET-MAD, which also gave the vibrations, and relaxed with its cell in r²SCAN (our DFT code). The gap with vibrations is from one snapshot, so its difference from the gap at rest is noisy. A gap is at Γ. It passes over one filled level for every 20 anions, and up to as many empty ones that are spread over fewer than ten atoms. The optical permittivity is from r²SCAN in VASP.", "check_against_measurements": {"summary": "This method failed its check, against internal photoemission from one group on 12 channels and photoemission from seven groups on silicon. Between channels, a change in the insulator's conduction edge over the channel's valence edge was 0.68 eV off (root mean square), where 0.5 was allowed and predicting no change gives 0.70. A change of insulator was 0.69 eV off for electrons, against 0.64, and 0.87 for holes, against 0.92. Without silica, both were about twice as far off as predicting no change. Against internal photoemission, the conduction edges of insulators other than silica lay 0.5 eV too low on silicon, on average, and 0.5 eV too high on germanium. Barriers for holes were 0.7 eV too high on average, and Al₂O₃'s and HfO₂'s on silicon 0.9 to 2.3 eV too high. Nine of the alloy channels weren't compared, SiGe among them. The channel's gap, which the barrier for electrons subtracts, is unchecked, as are the density, the permittivity and the bonds.", "properties": {}}, "caveats": ["By our own rule, a cell is partly crystallised if its cations' strongest Bragg peak is over half a perfect crystal's. Glassy ones have 0.15 to 0.4 of it, and some lie between.", "The hybrid's gaps of these glasses can miss those of real films by about 2 eV either way. Silica's is 9.9 eV against a measured 8.9 (Afanas'ev and Stesmans, 2000)."], "quench_ps": 13.8, "partly_crystallised": false, "density_g_cm3": 1.866, "optical_permittivity_zz": 2.568, "gap_ev": {"r2scan": 4.523, "hse06": 5.443, "dielectric_dependent_pbe0": 7.499, "dielectric_dependent_pbe0_with_vibrations": 6.979}, "cations": {"B": {"anions_around": 2.959, "median_bond_angstrom": 1.426}, "Si": {"anions_around": 4.083, "median_bond_angstrom": 1.699}}, "largest_force_left_ev_angstrom": 0.056, "structure_from_learned_potential": {"lattice_angstrom": [[12.144, 0.0, 0.0], [0.0, 12.144, 0.0], [0.0, 0.0, 12.144]], "sites_fractional": [["O", 0.7228, 0.5085, 0.0739], ["O", 0.3778, 0.7521, 0.686], ["O", 0.2031, 0.9568, 0.2948], ["B", 0.9044, 0.2829, 0.9698], ["N", 0.1456, 0.9132, 0.0373], ["Si", 0.1568, 0.1296, 0.6633], ["B", 0.0595, 0.4023, 0.9524], ["N", 0.7998, 0.553, 0.4429], ["O", 0.3373, 0.4179, 0.6654], ["B", 0.9896, 0.9512, 0.7022], ["N", 0.1562, 0.1486, 0.3363], ["O", 0.2949, 0.798, 0.1536], ["O", 0.133, 0.6502, 0.9238], ["B", 0.1512, 0.052, 0.2636], ["O", 0.1341, 0.4362, 0.032], ["N", 0.6638, 0.3859, 0.4108], ["B", 0.5619, 0.7213, 0.1159], ["B", 0.191, 0.7383, 0.8845], ["B", 0.0996, 0.0222, 0.0585], ["B", 0.814, 0.9841, 0.5994], ["N", 0.9227, 0.9461, 0.812], ["N", 0.2789, 0.9626, 0.8439], ["B", 0.3524, 0.6558, 0.637], ["B", 0.4045, 0.1604, 0.6505], ["O", 0.8646, 0.9985, 0.2237], ["N", 0.2374, 0.6264, 0.2351], ["O", 0.4603, 0.3928, 0.5228], ["O", 0.6416, 0.1866, 0.4429], ["B", 0.96, 0.7824, 0.5667], ["B", 0.5098, 0.1917, 0.8251], ["Si", 0.2712, 0.8938, 0.9689], ["Si", 0.3407, 0.3511, 0.2732], ["B", 0.3825, 0.0075, 0.0989], ["N", 0.2669, 0.4203, 0.1749], ["B", 0.7055, 0.4958, 0.4347], ["B", 0.9945, 0.0778, 0.5401], ["O", 0.0635, 0.2268, 0.6835], ["O", 0.0435, 0.4216, 0.6622], ["N", 0.8781, 0.3159, 0.6861], ["B", 0.824, 0.1024, 0.2262], ["O", 0.7518, 0.3552, 0.8326], ["N", 0.7682, 0.1602, 0.1353], ["B", 0.8054, 0.2608, 0.6094], ["N", 0.0428, 0.4834, 0.8713], ["O", 0.9634, 0.8717, 0.1133], ["B", 0.8245, 0.3988, 0.7595], ["B", 0.7337, 0.2465, 0.8668], ["B", 0.1093, 0.204, 0.9667], ["N", 0.2906, 0.1681, 0.6926], ["N", 0.1912, 0.2483, 0.069], ["O", 0.8535, 0.3735, 0.0152], ["N", 0.928, 0.0175, 0.6143], ["N", 0.8278, 0.1884, 0.9307], ["N", 0.3984, 0.9348, 0.0086], ["B", 0.69, 0.1337, 0.5327], ["B", 0.6919, 0.5932, 0.0033], ["N", 0.6299, 0.2051, 0.8331], ["N", 0.3602, 0.8486, 0.3567], ["O", 0.2443, 0.6321, 0.6155], ["Si", 0.3016, 0.2136, 0.8302], ["N", 0.0673, 0.6349, 0.7074], ["O", 0.7019, 0.8772, 0.8525], ["O", 0.5938, 0.5518, 0.452], ["Si", 0.5362, 0.6533, 0.5314], ["Si", 0.4318, 0.998, 0.8823], ["B", 0.1857, 0.9252, 0.7871], ["B", 0.4087, 0.4635, 0.5952], ["O", 0.0958, 0.0608, 0.167], ["N", 0.7026, 0.2027, 0.6334], ["N", 0.4172, 0.1463, 0.8836], ["B", 0.799, 0.1188, 0.0323], ["Si", 0.4852, 0.8334, 0.6645], ["B", 0.7807, 0.4158, 0.0885], ["B", 0.8797, 0.2045, 0.409], ["B", 0.7876, 0.2559, 0.2068], ["O", 0.3088, 0.0907, 0.0806], ["B", 0.2891, 0.9434, 0.3679], ["Si", 0.5297, 0.4248, 0.4163], ["N", 0.507, 0.9147, 0.7744], ["O", 0.456, 0.4139, 0.3069], ["O", 0.4933, 0.7284, 0.4314], ["B", 0.2935, 0.4326, 0.7689], ["O", 0.315, 0.0196, 0.4452], ["N", 0.0182, 0.2908, 0.9531], ["N", 0.1176, 0.0838, 0.538], ["N", 0.0063, 0.8318, 0.6557], ["O", 0.5707, 0.0043, 0.9239], ["B", 0.2119, 0.7242, 0.1799], ["N", 0.2272, 0.5299, 0.7902], ["N", 0.4443, 0.8944, 0.5396], ["B", 0.6019, 0.9296, 0.8485], ["N", 0.048, 0.0901, 0.9767], ["B", 0.2476, 0.5289, 0.1995], ["B", 0.0905, 0.136, 0.4329], ["O", 0.18, 0.1891, 0.8723], ["B", 0.0731, 0.8415, 0.1], ["B", 0.2475, 0.2186, 0.325], ["O", 0.8381, 0.7208, 0.7859], ["O", 0.7394, 0.0337, 0.5271], ["B", 0.6155, 0.2099, 0.7129], ["N", 0.9203, 0.727, 0.4848], ["O", 0.4185, 0.9751, 0.2004], ["O", 0.439, 0.092, 0.5698], ["O", 0.7698, 0.3636, 0.19], ["B", 0.8584, 0.6396, 0.464], ["B", 0.9985, 0.3185, 0.6739], ["N", 0.3243, 0.2182, 0.2311], ["B", 0.7064, 0.2809, 0.441], ["O", 0.7335, 0.5961, 0.8978], ["N", 0.8436, 0.0089, 0.0235], ["N", 0.9723, 0.1417, 0.4437], ["N", 0.4957, 0.2146, 0.7075], ["B", 0.2756, 0.1873, 0.1256], ["O", 0.5088, 0.7708, 0.1952], ["N", 0.6176, 0.6716, 0.0435], ["O", 0.5818, 0.74, 0.6238], ["B", 0.8891, 0.9549, 0.1204], ["B", 0.8049, 0.6135, 0.8155], ["O", 0.2696, 0.315, 0.3848], ["N", 0.4346, 0.5801, 0.5945], ["B", 0.1825, 0.5958, 0.7001], ["O", 0.3125, 0.3497, 0.8427], ["O", 0.7776, 0.8936, 0.656], ["B", 0.1951, 0.3629, 0.0923], ["N", 0.8356, 0.1963, 0.2992], ["O", 0.1055, 0.748, 0.1506], ["Si", 0.9306, 0.0406, 0.9166], ["B", 0.4337, 0.8239, 0.4442], ["Si", 0.3985, 0.8429, 0.222], ["Si", 0.8106, 0.8544, 0.7823], ["Si", 0.994, 0.5189, 0.7431], ["B", 0.0698, 0.7558, 0.7227], ["N", 0.1467, 0.8078, 0.7965], ["N", 0.8532, 0.5172, 0.7545], ["O", 0.1115, 0.0009, 0.7279], ["O", 0.2822, 0.7632, 0.9408], ["B", 0.1402, 0.552, 0.8741], ["N", 0.8183, 0.2669, 0.4879], ["B", 0.3976, 0.0019, 0.5196]]}, "structure_after_r2scan": {"lattice_angstrom": [[11.892, 0.198, -0.61], [0.198, 11.902, -0.391], [-0.61, -0.391, 12.856]], "sites_fractional": [["O", 0.7421, 0.525, 0.0845], ["O", 0.3609, 0.7618, 0.6643], ["O", 0.2162, 0.9564, 0.2673], ["B", 0.9086, 0.2896, 0.9725], ["N", 0.1643, 0.9245, 0.036], ["Si", 0.1453, 0.1175, 0.6615], ["B", 0.0608, 0.4148, 0.9486], ["N", 0.7906, 0.5246, 0.4379], ["O", 0.3476, 0.4173, 0.6694], ["B", 0.9816, 0.9498, 0.7022], ["N", 0.1253, 0.1286, 0.3446], ["O", 0.3421, 0.8136, 0.1397], ["O", 0.1544, 0.6529, 0.9203], ["B", 0.1443, 0.0482, 0.2553], ["O", 0.1214, 0.4534, 0.0406], ["N", 0.6401, 0.3649, 0.404], ["B", 0.6153, 0.7564, 0.1245], ["B", 0.2061, 0.7419, 0.8856], ["B", 0.1114, 0.0342, 0.0532], ["B", 0.7965, 0.9712, 0.5995], ["N", 0.9221, 0.9528, 0.8059], ["N", 0.2829, 0.966, 0.8517], ["B", 0.3347, 0.6575, 0.6238], ["B", 0.3857, 0.1587, 0.6543], ["O", 0.8801, 0.9964, 0.2066], ["N", 0.3063, 0.6332, 0.2021], ["O", 0.4653, 0.379, 0.5402], ["O", 0.6117, 0.167, 0.439], ["B", 0.9481, 0.7665, 0.5773], ["B", 0.5142, 0.1877, 0.8181], ["Si", 0.2879, 0.9051, 0.9728], ["Si", 0.2909, 0.353, 0.3035], ["B", 0.4047, 0.0384, 0.1029], ["N", 0.2266, 0.4298, 0.2061], ["B", 0.6924, 0.4726, 0.4336], ["B", 0.9745, 0.057, 0.5386], ["O", 0.0499, 0.2156, 0.6841], ["O", 0.0297, 0.4125, 0.6606], ["N", 0.8623, 0.3099, 0.6781], ["B", 0.831, 0.101, 0.2144], ["O", 0.7641, 0.3476, 0.8325], ["N", 0.785, 0.1647, 0.1256], ["B", 0.7866, 0.2473, 0.6035], ["N", 0.0629, 0.4815, 0.8625], ["O", 0.9927, 0.8698, 0.1088], ["B", 0.8222, 0.3921, 0.7598], ["B", 0.7428, 0.2402, 0.8611], ["B", 0.1134, 0.2166, 0.9666], ["N", 0.2784, 0.1627, 0.7016], ["N", 0.178, 0.2606, 0.0774], ["O", 0.8569, 0.3706, 0.0313], ["N", 0.9129, 0.009, 0.6131], ["N", 0.8365, 0.1856, 0.9332], ["N", 0.4119, 0.964, 0.0128], ["B", 0.664, 0.1189, 0.5285], ["B", 0.7284, 0.6125, 0.0165], ["N", 0.6383, 0.1967, 0.8197], ["N", 0.3982, 0.8704, 0.3408], ["O", 0.2245, 0.6269, 0.6148], ["Si", 0.3018, 0.2202, 0.8327], ["N", 0.0597, 0.6303, 0.7111], ["O", 0.7061, 0.8801, 0.8414], ["O", 0.5839, 0.5357, 0.4706], ["Si", 0.5226, 0.6467, 0.5347], ["Si", 0.4344, 0.0075, 0.8871], ["B", 0.1866, 0.9251, 0.7924], ["B", 0.4068, 0.4587, 0.5986], ["O", 0.0994, 0.0741, 0.1572], ["N", 0.682, 0.196, 0.6241], ["N", 0.4276, 0.1548, 0.8788], ["B", 0.8136, 0.1204, 0.0281], ["Si", 0.4754, 0.8367, 0.6595], ["B", 0.7904, 0.4225, 0.0999], ["B", 0.8576, 0.1829, 0.4079], ["B", 0.7891, 0.259, 0.2053], ["O", 0.3402, 0.1349, 0.0897], ["B", 0.2986, 0.9423, 0.349], ["Si", 0.5108, 0.4115, 0.434], ["N", 0.5002, 0.919, 0.7705], ["O", 0.4097, 0.4143, 0.343], ["O", 0.4901, 0.721, 0.4354], ["B", 0.3039, 0.4363, 0.7639], ["O", 0.2883, 0.9985, 0.4415], ["N", 0.0155, 0.303, 0.9418], ["N", 0.1011, 0.0661, 0.5397], ["N", 0.998, 0.8255, 0.6627], ["O", 0.5788, 0.0024, 0.9235], ["B", 0.2669, 0.7318, 0.1563], ["N", 0.2362, 0.5356, 0.7831], ["N", 0.441, 0.8961, 0.5372], ["B", 0.6024, 0.9315, 0.8425], ["N", 0.0611, 0.0991, 0.9701], ["B", 0.2602, 0.5382, 0.2015], ["B", 0.067, 0.1048, 0.434], ["O", 0.1903, 0.2071, 0.8861], ["B", 0.1049, 0.8462, 0.0918], ["B", 0.2023, 0.2147, 0.3373], ["O", 0.8425, 0.7189, 0.7945], ["O", 0.712, 0.0139, 0.5289], ["B", 0.6078, 0.2037, 0.7059], ["N", 0.904, 0.7064, 0.4976], ["O", 0.4454, 0.0037, 0.1995], ["O", 0.4011, 0.1006, 0.5629], ["O", 0.7758, 0.3706, 0.1919], ["B", 0.8457, 0.6153, 0.4671], ["B", 0.984, 0.3102, 0.6703], ["N", 0.2793, 0.2176, 0.2545], ["B", 0.6815, 0.2567, 0.435], ["O", 0.7695, 0.5991, 0.9189], ["N", 0.8656, 0.0095, 0.0165], ["N", 0.9454, 0.104, 0.4389], ["N", 0.4859, 0.2068, 0.7079], ["B", 0.2644, 0.2003, 0.1402], ["O", 0.5634, 0.8071, 0.2004], ["N", 0.6699, 0.7096, 0.0523], ["O", 0.5714, 0.734, 0.6293], ["B", 0.9121, 0.9544, 0.1092], ["B", 0.8161, 0.6138, 0.8294], ["O", 0.2185, 0.3168, 0.3991], ["N", 0.4169, 0.5776, 0.5827], ["B", 0.1773, 0.5941, 0.6985], ["O", 0.3229, 0.3565, 0.8347], ["O", 0.7689, 0.8838, 0.6561], ["B", 0.1702, 0.3763, 0.107], ["N", 0.8213, 0.1909, 0.2967], ["O", 0.1532, 0.7507, 0.1291], ["Si", 0.9368, 0.0471, 0.9132], ["B", 0.446, 0.8291, 0.4392], ["Si", 0.4409, 0.8696, 0.2182], ["Si", 0.8124, 0.8543, 0.7781], ["Si", 0.9925, 0.5138, 0.7441], ["B", 0.0658, 0.7528, 0.7299], ["N", 0.1494, 0.808, 0.8022], ["N", 0.8511, 0.5124, 0.7626], ["O", 0.1078, 0.9979, 0.7275], ["O", 0.3032, 0.7711, 0.941], ["B", 0.1571, 0.5541, 0.8654], ["N", 0.7961, 0.2414, 0.4873], ["B", 0.3767, 0.9989, 0.5176]]}, "run_times": ["r²SCAN and HSE06 on the channel's crystal in our DFT code (8 atoms): 46 s on 16 vCPUs (Intel Xeon).", "melt, quench and vibrations of the glass with PET-MAD, 6 runs (139 atoms): 1,446 to 3,220 s each on 4 vCPUs (AMD EPYC, Intel Xeon).", "r²SCAN relaxation of the glass in our DFT code, 6 runs (139 atoms): 175 to 737 s each on 16 vCPUs (AMD EPYC, Intel Xeon).", "levels of the glass in our DFT code, once with HSE06 and twice with dielectric-dependent PBE0, 6 runs (139 atoms): 303 to 923 s each on 16 vCPUs (AMD EPYC, Intel Xeon).", "melt and quench of the insulator on the channel with PET-MAD, 10 runs (280 atoms): 1,276 to 3,582 s each on 16 vCPUs (AMD EPYC).", "r²SCAN relaxation of the stack in our DFT code, 10 runs (280 atoms): 317 to 791 s each on 16 vCPUs (AMD EPYC, Intel Xeon)."]}